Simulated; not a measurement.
{"formula": "Ru3Rh", "space_group": "P6_3/mmc", "property": "orbital make-up of the electronic states", "method": {"name": "r²SCAN, with Löwdin's projections of the states", "program": "our DFT code", "known_error": "In our tests on 61 crystals, our DFT code and VASP agreed within 0.05 eV on a centre and 1 point on a share nine times in ten, but another choice of orbitals often changes a share by 10 to 60% of itself, and typically moves a centre by 0.1 eV, or by 0.3 for an early metal's d and 0.7 for a metal's p."}, "notes": ["Our DFT code projects the states on free atoms' orbitals, made orthogonal by Löwdin's method, and our own script averages over energy, so counts and shares are approximate.", "A shell's centre is the mean energy of the middle 80% of its filled states, over all its element's atoms, and its marks are the means around their 10% and 90% points. Its count includes its share of the bonds, so a formally empty shell has one too.", "Energies are from the Fermi level, and states are counted down to −12 eV. A shell may have gaps between its marks, so its centre is a mean and needn't be a level. Weight in a distant band can pull a mark far out, and the centre too.", "Densities of states are of both spins, and are converged to about 5%, except beside narrow peaks and in dips. Those at the Fermi level are averaged over about 0.1 eV, so beside a steep edge they take in its tail.", "The rest of the states lies in shells that aren't named, such as most elements' outer s, or in no orbital, as between the atoms. Most metals' empty p shells aren't projected on, so their neighbours' counts and shares take in part of that weight."], "values": {"filled_shells": {"Ru 4d": {"electrons_per_atom": 7.1, "centre_eV": -3.33, "lower_mark_eV": -5.9, "upper_mark_eV": -0.9}, "Rh 4d": {"electrons_per_atom": 8.1, "centre_eV": -3.65, "lower_mark_eV": -5.9, "upper_mark_eV": -1.2}}, "states_at_the_fermi_level_per_eV_per_atom": 0.85, "mean_states_per_eV_per_atom_in_ranges_from_the_fermi_level": {"−1.5 to 0 eV": 0.86, "−0.3 to 0 eV": 0.83, "0 to 0.3 eV": 0.92, "0 to 1.5 eV": 1.35}, "shares_at_the_fermi_level_percent": {"Ru 4d": 79, "Rh 4d": 16, "the rest": 5}, "states_at_the_fermi_level_per_eV_per_atom_of_its_element": {"Ru 4d": 0.9, "Rh 4d": 0.55}}, "structure": {"cell": {"a": 5.409, "c": 4.271}, "sites": [["Ru", "6h", 0.8336, 0.6672, 0.25], ["Rh", "2c", "1/3", "2/3", 0.25]], "relaxed_in": "r²SCAN", "starting_structure": "a calculated one from the Materials Project"}, "ground_state": {"method": "r²SCAN", "program": "our DFT code", "energy_above_hull_meV_per_atom": 12, "magnetic_order": "none"}, "notes_on_the_results": {"notes": ["Within 1.5 eV of the Fermi level the density of states, per eV and atom and averaged over about 0.1 eV, is highest (1.90) at +1.05 eV. Within 1.5 eV of the Fermi level it is lowest (0.66) at −0.70 eV."]}, "run_times": {"this_property": ["Our DFT code, r²SCAN single point with density of states (8 atoms, 8×8×8 k-mesh, 2,940-point k-mesh for the density of states): 33 s on 4 vCPUs (AMD EPYC)."]}}